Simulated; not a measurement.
{"what": "The least recoil energy that knocks Ge off a surface, as in sputtering and in the ion step of plasma atomic layer etching", "surface": "bare Si₀.₅Ge₀.₅(100), with buckled dimers (p(2×2))", "kick": "It's given to the Ge atom, 50° from the outward normal, towards one azimuth that was drawn at random from those with no atom straight ahead.", "series": "Other records change the material, its ending, the modifier, its coverage, the kicked atoms or the angle.", "method": "Born–Oppenheimer molecular dynamics in plane-wave PAW DFT, with r²SCAN in VASP, a cutoff of 400 eV and no dipole correction. It has a shifted 2×2 mesh, Gaussian smearing of 0.08 eV, whose free energy it follows, and the PAW files Ge, H and Si.", "search": "The kicked atoms are given one common velocity, and the rest start still, at 0 K. Velocity Verlet moves them on VASP's forces, with no thermostat and a time step that keeps each move under about 0.1 Å. As bonds stretch, the electrons are solved again from spin-polarised starts, and a lower state is taken. A trial near the threshold then goes back to about where that state became the lower. The energy that it still gains is added to the outward motion of the kicked atoms and their ligands. A trial ends once the leading atom has turned back, or has come clear, with whatever it carries, by 2.5 Å more than the covalent radii's sum and at least 4 Å, or by 0.8 Å less once it's over the whole slab and pulled by under 0.2 eV/Å. One that does neither in 1.6 ps or 700 steps, or that nears the slab's next image, counts as not leaving. One that is clear counts as leaving if it has energy to spare. That is its kinetic energy along the normal, less the binding that remains and the numerical drift of the total energy, of which a hot molecule, or one with atoms that weren't kicked, is charged only its rise's share. The binding comes from the slab and the fragment calculated apart, each neutral and as it stands. Kicks are tried until one that takes it off and one that doesn't lie within 6%. That assumes that a stronger kick never does less, which can fail where the atom runs into others or can take them with it. Where that seemed likely, a weaker kick was tried too.", "limits": "This is one site and one direction, and counts only the first flight. What leaves is taken to be neutral, and the electrons stay in their lowest state that was found. Their total spin is free to change, which a real flight may be too quick for, and would then cost more. There are no vibrations, which would spread the threshold, and no spin–orbit coupling, which would lower it for a heavy open-shell atom. It isn't the ion energy at which sputtering begins, since an ion passes on only part of its energy, and that has to be turned outwards.", "check_against_measurements": "Three thresholds in r²SCAN were checked against electron-beam damage. A threshold's largest part is the energy to free an atom, which was checked by 24 elements' cohesive energies, without zero-point or spin–orbit terms. In r²SCAN those are a mean of 0.36 eV (6%) off, and the differences between elements 0.51 eV (25%), of which 94% have the right sign. The three thresholds meet the marks that were set beforehand, and those differences miss theirs, of 20%. Neither check has a surface of this sort, so it's unchecked.", "slab": "Ge₂₈H₁₆Si₂₈, over 122 Å². The slab was cut from the bulk crystal, with 7 atomic layers and an H-capped back. The lowest 2 layers and their H are held. The alloy is one random arrangement, with each layer half Ge and every dimer Si–Ge, whereas Ge gathers at a real face. Its lattice is r²SCAN+rVV10's, from our DFT code. Its free atoms were relaxed in r²SCAN in VASP, to a largest force of 0.04 eV/Å.", "threshold_in_r²SCAN": {"eV": 11.2, "between_eV": [11.13, 11.74], "found": "where the spare energy vanishes, by interpolation", "the_Ge_leaves_just_above_it_as": "Ge", "ratio_to_the_frozen_removal_energy": 2.05, "note": "After a kick of 11.13 eV, Ge comes clear, but too slowly along the normal to get away. It then still has 5.1 eV of sideways motion, and wasn't followed further, so it might bounce off, and a kick under this threshold remove it in the end."}, "the_kicked_atoms": {"about": "In r²SCAN, before the kick. Bonds are judged by distance, up to 1.25 times the covalent radii's sum, but none is counted between a compound's cations, and only one for an H on a non-metal. Bader's charges scatter by about 0.1 e between like atoms, and divide a bond between the host's own atoms unreliably.", "kicked_mass_Da": 72.6, "depth_of_the_Ge_under_the_highest_atom_Å": 0.0, "bonds_to_the_rest_Å": {"Ge–Ge": [2.52, 2.55], "Ge–Si": [2.46]}, "Bader_charges_e": {"the_kicked_Ge": 0.06, "mean_of_the_atoms_that_hold_it": {"Ge": -0.21, "Si": 0.03}}, "the_slab's_gap_on_these_k_points_eV": 0.58}, "frozen_removal_energy": {"about": "The energy to take the kicked atoms far away with every atom frozen, theirs and the slab's, as single points on the r²SCAN structure. The slab and the free atoms are each neutral, and each the lowest that a few starting spins led to. The other methods start from r²SCAN's electronic states, and only rVV10 has long-range dispersion. Nothing relaxes, so it's more than a desorption energy.", "eV": {"r²SCAN": 5.47, "r²SCAN+rVV10": 5.62, "PBEsol": 5.57, "RPBE": 4.74, "HSE06": 5.56}, "the_methods": "agree that it costs energy", "spread_eV": 0.87, "spread_%_of_r²SCAN's": 15.9, "moments_in_r²SCAN_μB": {"free Ge": 2, "the slab that is left": 1.0}, "note": "A level of the slab's is partly filled, by the smearing or at only some k-points, so its moment isn't an isolated vacancy's."}, "trials_in_r²SCAN": [{"kick_eV": 11.13, "outcome": "Ge comes clear, but would fall back", "after_fs": 245, "steps_calculated": 113, "highest_rise_Å": 4.08, "kinetic_energy_along_the_normal_eV": 0.12, "binding_that_remains_eV": 0.15, "spare_eV": -0.04, "gained_by_changes_of_spin_state_eV": 0.03, "drift_of_the_total_energy_%_of_the_kick": 0.1}, {"kick_eV": 11.74, "outcome": "Ge leaves", "after_fs": 216, "steps_calculated": 105, "highest_rise_Å": 4.25, "kinetic_energy_along_the_normal_eV": 0.39, "binding_that_remains_eV": 0.15, "spare_eV": 0.24, "gained_by_changes_of_spin_state_eV": 0.04, "drift_of_the_total_energy_%_of_the_kick": 0.1}, {"kick_eV": 12.39, "outcome": "Ge leaves", "after_fs": 198, "steps_calculated": 101, "highest_rise_Å": 4.36, "kinetic_energy_along_the_normal_eV": 0.71, "binding_that_remains_eV": 0.13, "spare_eV": 0.57, "gained_by_changes_of_spin_state_eV": 0.04, "drift_of_the_total_energy_%_of_the_kick": 0.0}], "the_slowest_flight_that_left": {"about": "In r²SCAN, after the kick of 11.74 eV. The rise, the kinetic energy and the pull are along the normal, for the centre of mass of the kicked atoms with any ligands that hung on them, less any that have broken away. Their moment is that within the PAW spheres, which hold only part of it.", "columns": ["fs", "rise_Å", "kinetic_energy_eV", "the_cell's_potential_energy_eV", "pull_back_eV_per_Å", "moment_μB"], "rows": [[14.46, 0.51, 4.25, 1.29, 2.07, 0.0], [30.63, 1.01, 3.07, 3.26, 2.38, 0.0], [50.62, 1.54, 2.21, 4.48, 1.24, 0.57], [71.95, 2.02, 1.75, 5.04, 0.71, 0.67], [96.1, 2.52, 1.47, 5.17, 0.54, 0.69], [122.44, 3.01, 1.16, 5.15, 0.72, 0.67], [153.13, 3.5, 0.78, 5.3, 0.78, 0.68], [193.26, 4.01, 0.47, 5.54, 0.39, 0.72]], "hardest_pull_eV_per_Å": 2.43, "at_a_rise_of_Å": 0.85, "as_Ge_comes_clear": {"angle_from_the_normal_deg": 75, "kinetic_energy_of_its_sideways_motion_eV": 5.46, "kinetic_energy_of_the_slab_eV": 0.26, "largest_move_of_an_atom_of_the_slab_Å": 0.58}}, "least_energy_of_a_particle_that_could_give_the_kick": {"about": "By the kinematics of one elastic head-on collision, from the r²SCAN threshold. They hold only for one direct hit from behind the atom, as by an electron that has crossed a thin foil, and aren't thresholds for a plasma's ions.", "an_ion_eV": {"He": 56.6, "Ne": 16.5, "Ar": 12.2, "Kr": 11.3, "Xe": 12.2}, "an_electron_keV": 289.0}, "tests_of_the_method": {"The frozen removal energy in r²SCAN on a Γ-centred 3×3 mesh": {"eV": 5.52, "difference_eV": 0.04, "difference_%": 0.8}}, "structure": {"about": "In Å, with atoms counted from 0.", "cell": [[11.067, 0.0, 0.0], [0.0, 11.067, 0.0], [0.0, 0.0, 23.5]], "symbols": ["Si", "Si", "Ge", "Si", "Ge", "Si", "Ge", "Ge", "Ge", "Si", "Ge", "Si", "Si", "Si", "Ge", "Ge", "Si", "Ge", "Ge", "Si", "Ge", "Si", "Si", "Ge", "Si", "Ge", "Si", "Ge", "Si", "Ge", "Ge", "Si", "Ge", "Si", "Si", "Ge", "Si", "Ge", "Ge", "Si", "Ge", "Si", "Si", "Ge", "Ge", "Ge", "Si", "Si", "Si", "Ge", "Si", "Ge", "Si", "Ge", "Si", "Ge", "H", "H", "H", "H", "H", "H", "H", "H", "H", "H", "H", "H", "H", "H", "H", "H"], "positions": [[8.3, 5.533, 2.959], [0.0, 8.3, 2.959], [8.3, 0.0, 2.959], [0.0, 2.767, 2.959], [2.767, 5.533, 2.959], [5.533, 8.3, 2.959], [2.767, 0.0, 2.959], [5.533, 2.767, 2.959], [9.683, 4.15, 4.343], [1.383, 6.917, 4.343], [9.683, 9.683, 4.343], [1.383, 1.383, 4.343], [4.15, 4.15, 4.343], [6.917, 6.917, 4.343], [4.15, 9.683, 4.343], [6.917, 1.383, 4.343], [0.046, 5.525, 5.701], [2.772, 8.252, 5.74], [0.008, 0.031, 5.764], [2.709, 2.831, 5.668], [5.546, 5.516, 5.723], [8.239, 8.325, 5.682], [5.539, 11.062, 5.717], [8.35, 2.715, 5.787], [1.349, 4.144, 7.134], [4.185, 6.901, 7.229], [1.42, 9.68, 7.05], [4.092, 1.407, 6.981], [6.957, 4.139, 7.059], [9.64, 6.915, 6.971], [6.889, 9.685, 7.175], [9.735, 1.38, 7.242], [2.728, 5.491, 8.624], [5.54, 8.308, 8.645], [2.763, 11.052, 8.359], [5.539, 2.772, 8.406], [8.274, 5.542, 8.354], [11.055, 8.318, 8.389], [8.348, 11.049, 8.654], [0.043, 2.764, 8.575], [4.063, 3.987, 10.046], [7.016, 6.879, 9.853], [4.064, 9.745, 9.845], [6.992, 1.523, 10.035], [9.617, 4.204, 9.869], [1.455, 7.081, 10.019], [9.643, 9.507, 9.99], [1.479, 1.324, 9.836], [6.188, 4.841, 10.642], [8.656, 7.818, 11.494], [4.861, 0.705, 10.642], [7.906, 3.323, 11.544], [10.392, 6.308, 10.661], [2.402, 8.883, 11.497], [0.643, 10.357, 10.606], [3.112, 2.185, 11.531], [7.483, 4.721, 2.046], [9.133, 6.326, 2.044], [0.831, 9.102, 2.049], [10.237, 7.505, 2.044], [7.467, 10.225, 2.018], [9.121, 0.841, 2.006], [10.257, 1.954, 2.036], [0.807, 3.582, 2.037], [3.584, 6.371, 2.0], [1.93, 4.685, 2.029], [6.342, 9.119, 2.042], [4.724, 7.488, 2.036], [1.928, 10.234, 2.017], [3.598, 0.842, 2.015], [6.372, 3.599, 2.017], [4.704, 1.916, 2.021]], "held_atoms": [0, 1, 2, 3, 4, 5, 6, 7, 8, 9, 10, 11, 12, 13, 14, 15, 56, 57, 58, 59, 60, 61, 62, 63, 64, 65, 66, 67, 68, 69, 70, 71], "kicked_atoms": [51], "direction_of_the_kick": [0.765, -0.048, 0.643], "moves_of_over_0.2_Å_by_the_end_of_the_trial_at_11.74_eV": {"Ge 35": [0.01, 0.06, 0.22], "Si 36": [0.03, -0.11, 0.27], "Ge 40": [0.1, 0.16, 0.11], "Si 41": [-0.08, -0.05, 0.18], "Si 42": [0.08, 0.06, 0.18], "Ge 43": [0.15, 0.18, 0.25], "Ge 44": [-0.02, -0.29, 0.29], "Si 48": [-0.09, 0.16, 0.55], "Si 50": [0.07, 0.15, 0.15], "Ge 51": [8.09, -0.27, 4.25]}}, "run_times": ["r²SCAN relaxation in VASP (72 atoms): 270 s on 32 vCPUs (AMD EPYC).", "single point in VASP (r²SCAN), 7 runs (71 to 72 atoms): 48 to 817 s each on 32 vCPUs (AMD EPYC, Intel Xeon).", "single points of a free atom or molecule in VASP, in several spin states (r²SCAN) (1 atoms): 32 s on 16 vCPUs (AMD EPYC).", "a leg of a r²SCAN trajectory in VASP, 11 runs (72 atoms): 2,380 to 4,590 s each on 32 vCPUs (AMD EPYC, Intel Xeon).", "single points in VASP (r²SCAN, r²SCAN+rVV10, PBEsol, RPBE), 2 runs (71 to 72 atoms): 174 to 574 s each on 32 vCPUs (AMD EPYC).", "single points of a free atom or molecule in VASP, in several spin states (r²SCAN, r²SCAN+rVV10, PBEsol, RPBE) (1 atoms): 58 s on 16 vCPUs (Intel Xeon).", "r²SCAN single point in VASP, with Bader's charges by critic2 (72 atoms): 80 s on 32 vCPUs (AMD EPYC).", "single points in VASP (r²SCAN, HSE06), 2 runs (71 to 72 atoms): 819 to 1,204 s each on 32 vCPUs (AMD EPYC).", "single points of a free atom or molecule in VASP, in several spin states (r²SCAN, HSE06) (1 atoms): 72 s on 16 vCPUs (AMD EPYC)."]}